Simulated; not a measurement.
{"formula": "Zn2SiS4", "space_group": "I-42m", "property": "effective masses", "method": {"name": "r²SCAN without spin–orbit coupling or phonons, as the bare bands' conductivity masses, averaged over each edge's carriers at 300 K", "program": "The DFT code and BoltzTraP2 26.3.1", "known_error": "In our tests against HSE06 with spin–orbit coupling, r²SCAN's mean masses were 8% off for the electrons of 12 semiconductors and 13% off for the holes of nine, which were mostly too light."}, "notes": ["A carrier's mass is the harmonic mean over directions.", "The distance to the next band is the least at one k-point, among the states within 0.1 eV of the edge.", "Coordinates of k are in the reciprocal axes of the conventional cell.", "The remaining notes are on the crystal's structure and ground state.", "The gap in r²SCAN is typically 20 to 30% too narrow, by our tests."], "structure": {"cell": {"a": 5.47, "c": 9.676}, "sites": [["Zn", "4d", 0, 0.5, 0.25], ["Si", "2a", 0, 0, 0], ["S", "8i", 0.2352, 0.2352, 0.1146]], "relaxed_in": "r²SCAN", "starting_structure": "a calculated one, made by putting other elements into a structure from the Materials Project or the Crystallography Open Database and relaxing it with the learned potential PET-OMat"}, "values": {"electron_mass_mₑ": 0.35, "electron_masses_by_direction_mₑ": {"in the ab plane": 0.27, "along c": 0.84}, "electron_density_of_states_mass_mₑ": 0.4, "effective_density_of_conduction_states_at_300_K_per_cm3": 6.3e+18, "conduction_bottom_at": "Γ", "distance_to_the_next_conduction_band_eV": 0.25, "hole_mass_mₑ": 0.96, "hole_masses_by_direction_mₑ": {"in the ab plane": 1.2, "along c": 0.7}, "hole_density_of_states_mass_mₑ": 1.4, "effective_density_of_valence_states_at_300_K_per_cm3": 4.3e+19, "valence_top_at": "zone-boundary point k = (0.5, 0.5, 0)", "distance_to_the_next_valence_band_eV": 0.56}, "ground_state": {"method": "r²SCAN", "program": "dft", "energy_above_hull_meV_per_atom": 5, "magnetic_order": "none"}, "run_times": {"this_property": ["r²SCAN single point with band energies, 2 runs (7 atoms, 75 k-points): 8 s (bands at 50 k-points) and 9 s (bands at 60 k-points) on 4 vCPUs (AMD EPYC).", "r²SCAN single point with band energies, 4 runs (7 atoms, 75 k-points): from 8 s to 10 s (both of those: bands at 320 k-points) on 16 vCPUs (AMD EPYC), summing to 38 s.", "BoltzTraP2, band interpolation and Boltzmann transport (7 atoms, 5 bands, 595 irreducible k-points): 26 s on 4 vCPUs (AMD EPYC).", "Together these used 13 vCPU-minutes."]}}